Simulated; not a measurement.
{"formula": "Ba3YbRuIrO9", "space_group": "P6_3mc", "property": "Mössbauer parameters", "of": {"nucleus": "99Ru"}, "method": {"name": "r²SCAN", "program": "dft", "known_error": "In our tests its isomer shifts missed 11 measured ones by 0.06 mm/s on average, of a range of 1.9."}, "notes": ["The parameters are for atoms at rest. Velocities are for the γ ray of 89.4 keV. The coupling is eQVzz, for the excited level's tabulated quadrupole moment Q of +231 mb (Stone, IAEA, INDC(NDS)-0833, 2021).", "The hyperfine field rests on the calculated magnetic order, leaves out its orbital and dipolar parts, which can be as large, and isn't given as a value. In our tests on two oxides, with parallel spins, it was 0.9 and 2.9 times the measured one.", "The isomer shift is against Ru metal, from the density at the nucleus by a straight line that is fitted to the measured shifts of 11 sites. Four of those are complex ions, which we calculated in salts of our own choice. We haven't compared this nucleus's calculated couplings with measured ones.", "Spin–orbit coupling is left out, which can move the gradients at and beside Yb and Ir. In our tests it moved some heavy elements' by next to nothing, and Bi's in Bi₂Se₃ by over half.", "The gradients are those of the magnetic state, whose order, uneven filling of the orbitals or slight distortion can give a site a gradient or an asymmetry that the structure's symmetry forbids.", "The gradient at Ru depends on how its open d shell is filled, which spin–orbit coupling, left out here, can change. In our tests on four salts of Fe with nearly degenerate d orbitals, the splittings were mostly 1.6 to 3 times too large.", "The remaining notes are on the crystal's structure and ground state.", "r²SCAN binds trivalent Yb too weakly, by about 0.6 eV for each Yb atom beyond its usual error, and divalent YbCl₂ by 0.4, in our tests against measurement. It also puts Yb's filled 4f levels too high, which narrows the gap of a compound of divalent Yb or closes it.", "Beside the open 4f shell of trivalent Ce, Eu or Yb, the gap in r²SCAN usually opens at the 4f levels, and was 4 to 8 times too narrow in our tests on five oxides.", "The magnetic orders were compared without spin–orbit coupling, which is strong on Ru, and can change which is lowest.", "r²SCAN can choose the wrong magnetic order, or give one to a crystal that really has none."], "caution": "The crystal's structure or ground state is in some doubt; see the notes after the results.", "structure": {"cell": {"a": 5.864, "c": 14.446}, "sites": [["Ba", "2a", 0, 0, 0], ["Ba", "2b", "1/3", "2/3", 0.1549], ["Ba", "2b", "1/3", "2/3", 0.84], ["Yb", "2a", 0, 0, 0.2488], ["Ru", "2b", "1/3", "2/3", 0.4125], ["Ir", "2b", "1/3", "2/3", 0.5862], ["O", "6c", 0.176, 0.824, 0.3384], ["O", "6c", 0.1757, 0.8243, 0.6652], ["O", "6c", 0.4899, 0.5101, 0.4982]], "relaxed_in": "r²SCAN", "starting_structure": "a calculated one from the Alexandria database"}, "values": {"sites": {"Ru": {"isomer_shift_mm_per_s": 0.01, "quadrupole_coupling_mm_per_s": 0.19, "Vzz_1e21_V_per_m2": 2.42, "asymmetry": 0.54, "Vzz_axis": "at 51° to its shortest bond (to O)", "contact_hyperfine_field_T": null}}}, "ground_state": {"method": "r²SCAN", "program": "dft", "energy_above_hull_meV_per_atom": 0, "magnetic_order": "antiferromagnetic"}, "notes_on_the_results": {"notes": ["At Ru the calculation gives a contact hyperfine field of size 35.2 T.", "By Löwdin's projections, Ru's d orbitals hold 6.09 electrons, and dxy + dx²−y² − (dxz + dyz)/2 − dz² is +0.03, with z along the axis of Vzz. These counts move charge from anions to cations, so they compare only between sites with like neighbours, and to about 0.03 electron. A positive imbalance makes Vzz more positive, but uneven p orbitals, which aren't counted, often outweigh it.", "The remaining notes are on the crystal's structure and ground state.", "In its magnetic order, a distortion shifts atoms by up to 0.02 Å, which is averaged out in the structure that is given.", "The ground state's band edges weren't searched for again with spin–orbit coupling, so its gap with that may be too wide."]}, "run_times": {"this_property": ["r²SCAN single point with electric field gradients (60 atoms, 200 k-points, spin-polarised): 1.7 h on 16 vCPUs (Intel Xeon).", "r²SCAN single point (60 atoms, 200 k-points, spin-polarised): 1.7 h on 16 vCPUs (Intel Xeon).", "Together these used 55 vCPU-hours."]}}